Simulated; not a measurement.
{"formula": "CsKGeSe2S", "space_group": "C2/m", "property": "relaxed structure and formation energy", "method": {"name": "r²SCAN+rVV10", "program": "dft"}, "notes": ["A learned potential took the relaxation's first steps, and DFT finished it. No distortion of lower symmetry was looked for, except any that an order of spins or orbitals brings, so the crystal may be unstable against one.", "The hull is built from a list of measured and predicted phases of these elements, in the same method. Most of those were relaxed by a learned potential and then loosely by DFT, which in a few left the potential's cell as it was.", "A label such as Se1 counts that element's sites, in the structure's order.", "The formation energy is relative to bcc Cs, bcc K, diamond Ge, trigonal Se and orthorhombic S₈.", "Our list of phases has no other structure of this formula, so none was compared.", "The gap in r²SCAN+rVV10 is typically 20 to 30% too narrow, by our tests."], "structure": {"cell": {"a": 13.666, "b": 7.073, "c": 9.981, "beta": 126.34}, "sites": [["Cs", "4i", 0.1988, 0, 0.8297], ["K", "4i", 0.4205, 0, 0.6305], ["Ge", "4i", 0.1287, 0, 0.1945], ["Se", "4g", 0, 0.2513, 0], ["Se", "4i", 0.1234, 0, 0.4199], ["S", "4i", 0.3063, 0, 0.246]], "relaxed_in": "r²SCAN+rVV10", "before_relaxation": {"source": "a calculated one from the Open Quantum Materials Database", "space_group": "C2/m", "cell": {"a": 14.082, "b": 7.229, "c": 10.319, "beta": 126.82}, "sites": [["Cs", "4i", 0.1989, 0, 0.8264], ["K", "4i", 0.4138, 0, 0.6183], ["Ge", "4i", 0.1269, 0, 0.1896], ["Se", "4g", 0, 0.2501, 0], ["Se", "4i", 0.1212, 0, 0.4103], ["S", "4i", 0.3013, 0, 0.2403]]}}, "values": {"formation_energy_eV_per_atom": -1.074, "energy_above_hull_meV_per_atom": 2, "cohesive_energy_eV_per_atom": 3.45, "band_gap_eV": 1.86, "gap_is_direct": false, "least_direct_gap_eV": 1.98, "density_g_per_cm3": 3.71, "volume_Å3_per_atom": 32.38, "magnetic_order": "none", "dimensions_of_bonding": 3, "is_polar": false, "nearest_neighbours_Å": {"Ge–S": 2.16, "Ge–Se": 2.29, "K–S": 3.16, "Cs–S": 3.49}, "neighbours": {"Cs": "3 S (1 at 3.49 and 2 at 3.61 Å) and 4 Se (1 at 3.55, 1 at 3.58 and 2 at 3.83 Å) [2 more Se at 4.35 Å]", "K": "2 S at 3.16 and 3.17 Å and 5 Se (1 at 3.28, 2 at 3.57 and 2 at 3.62 Å)", "Ge": "1 S at 2.16 Å and 3 Se (1 at 2.29 and 2 at 2.44 Å) [GeSSe₃ tetrahedron, angles 93 to 117°]", "Se1": "2 Ge at 2.44 Å (87° apart), 2 K at 3.62 Å and 2 Cs at 3.83 Å", "Se2": "1 Ge at 2.29 Å, 3 K (1 at 3.28 and 2 at 3.57 Å) and 2 Cs at 3.55 and 3.58 Å", "S": "1 Ge at 2.16 Å, 2 K at 3.16 and 3.17 Å and 3 Cs (1 at 3.49 and 2 at 3.61 Å)"}, "shortest_distances_of_other_pairs_Å": {"Ge–Ge": 3.36, "K–Ge": 3.78}, "lowest_mixture_of_other_formulas": [{"formula": "Cs2GeSe3", "space_group": "C2/m", "share_of_atoms": 0.5, "formation_energy_eV_per_atom": -1.071, "structure_is_from": "the Materials Project"}, {"formula": "K2GeSeS2", "space_group": "P-1", "share_of_atoms": 0.5, "formation_energy_eV_per_atom": -1.08, "structure_is_from": "OQMD"}], "energy_above_that_mixture_meV_per_atom": 2}, "notes_on_the_results": {"notes": ["Through its 3 Se and 1 S, Ge shares an edge with 1 Ge. That count leaves out Cs and K.", "No moments survive from a start with parallel spins.", "The band gap is indirect, from the zone-boundary point k = (1, 0, 0) to the zone-boundary point k = (1, 0, −0.5). The least direct gap lies at the zone-boundary point k = (1, 0, −0.5). Here k is in the reciprocal axes of the conventional cell."], "on_the_method": {"known_error": "On compounds with a large volume per atom in our tests, it missed measured formation enthalpies by 0.06 eV per atom and volumes by 1.7% on average. Its competing phases and elements may have used any of our builds. Put on one zero, their energies agreed within 0.13 meV per atom in nine of ten, but about one magnetic run in fifty ended in another state."}}, "run_times": {"relaxation_and_ground_state": ["The learned potential PET-MAD, first guess at the structure, which DFT may not use (12 atoms): 17 s on 4 vCPUs (AMD EPYC).", "r²SCAN+rVV10 single point (12 atoms, 30 k-points, spin-polarised): 24 s on 4 vCPUs (Intel Xeon).", "r²SCAN+rVV10 single point (12 atoms, 108 k-points): 6 s on 16 vCPUs (AMD EPYC).", "r²SCAN+rVV10 relaxation (12 atoms, 30 k-points, 7 steps): 23 s on 16 vCPUs (Intel Xeon).", "r²SCAN+rVV10 single point with band energies (12 atoms, 30 k-points, bands at 63 k-points): 20 s on 16 vCPUs (Intel Xeon).", "r²SCAN+rVV10 single point with band energies (12 atoms, 30 k-points, bands at 10 k-points): 11 s on 4 vCPUs (Intel Xeon).", "Together these used 17 vCPU-minutes."]}}